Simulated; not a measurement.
{"formula": "La5In2Ge2", "space_group": "Cmce", "property": "electric field gradients and quadrupole couplings", "method": {"name": "r²SCAN", "program": "dft", "known_error": "In our tests on 74 crystals, none a known magnet or with a U, 83 quadrupole couplings lay typically 10% from the measured ones, but small ones can be far off, and in four salts with nearly degenerate d orbitals Fe's Mössbauer splittings were mostly 1.6 to 3 times too large."}, "notes": ["The gradients are for atoms at rest. Vzz is the tensor's principal value of largest size. A coupling is the size of eQVzz/h, for the isotope's tabulated quadrupole moment Q (Stone, IAEA, INDC(NDS)-0833, 2021). A site's number counts its element's sites in the structure's order.", "Spin–orbit coupling is left out, which can move the gradients at and beside In. In our tests it moved some heavy elements' by next to nothing, and Bi's in Bi₂Se₃ by over half.", "The gradients are those of the magnetic state, whose order, uneven filling of the orbitals or slight distortion can give a site a gradient or an asymmetry that the structure's symmetry forbids. Where it makes a site's atoms differ, the largest is given. An NQR line leaves out the hyperfine field of that order, which would split it."], "caution": "Some of these results are doubtful; see the notes after them.", "structure": {"cell": {"a": 16.561, "b": 8.162, "c": 8.283}, "sites": [["La", "4a", 0, 0, 0], ["La", "16g", 0.1282, 0.1849, 0.3227], ["In", "8d", 0.2167, 0, 0], ["Ge", "8f", 0, 0.1176, 0.6219]], "relaxed_in": "r²SCAN", "starting_structure": "a calculated one from the Alexandria database"}, "values": {"sites": {"La1": {"Vzz_1e21_V_per_m2": 6.45, "asymmetry": 0.84, "isotope": "139La", "quadrupole_coupling_size_MHz": 32.1, "highest_NQR_line_MHz": 6.36}, "La2": {"Vzz_1e21_V_per_m2": -5.51, "asymmetry": 0.67, "isotope": "139La", "quadrupole_coupling_size_MHz": 27.4, "highest_NQR_line_MHz": 5.61}, "In": {"Vzz_1e21_V_per_m2": 10.8, "asymmetry": 0.33, "Vzz_axis": "at 27° to its shortest bond (to La)", "isotope": "115In", "quadrupole_coupling_size_MHz": 201, "highest_NQR_line_MHz": 33.2}, "Ge": {"Vzz_1e21_V_per_m2": 9.03, "asymmetry": 0.1, "isotope": "73Ge", "quadrupole_coupling_size_MHz": 42.8, "highest_NQR_line_MHz": 7.12}}}, "ground_state": {"method": "r²SCAN", "program": "dft", "energy_above_hull_meV_per_atom": 90, "magnetic_order": "antiferromagnetic", "kind_of_order_is_decided_in_this_method": false}, "notes_on_the_results": {"notes": ["By Löwdin's projections, In's p orbital along the axis of Vzz holds 0.69 electrons, and the two across it 0.81 each on average. These counts move charge from anions to cations, so they compare only between sites with like neighbours, and to about 0.03 electron. In our tests an imbalance of under 0.2 electron followed the gradient poorly.", "At La1, La2 and Ge, a coarser mesh of k-points may change the gradient by up to a quarter, or by 0.04 × 10²¹ V/m² where it is small.", "Where the asymmetry is near 1, Vzz's sign and axis say little.", "The remaining notes are on the crystal's structure and ground state.", "The magnetic order is undecided, since the lowest states are too close to rank with confidence. DFT often gives a metal weak moments that the real one lacks, so this one's may not be real."]}, "run_times": {"this_property": ["r²SCAN single point with electric field gradients, 2 runs (36 atoms, spin-polarised): 9.2 min (48 k-points) and 26 min (120 k-points) on 16 vCPUs (Intel Xeon).", "r²SCAN single point (36 atoms, 96 k-points, spin-polarised): 34 min on 16 vCPUs (Intel Xeon).", "Together these used 18 vCPU-hours."]}}